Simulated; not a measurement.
{"material": "amorphous Dy₀.₉Zr₀.₁O₁.₅₅ on GaN", "family": "amorphous insulators on GaN and silicon carbide", "design": {"channel": "GaN", "host": "Dy", "guest": "Zr", "share": 0.1, "nitrogen": 0}, "what": "one periodic stack of amorphous Dy₀.₉Zr₀.₁O₁.₅₅ and GaN(0001), with two interfaces", "formula": "Dy36Ga120Zr4H18N120O71", "method": "Quenched from the melt with the learned potential PET-MAD, and partly relaxed in r²SCAN (our DFT code) with the channel's inner planes held. The barriers use this stack's line-up, HSE06 edges for the channel, and dielectric-dependent PBE0 edges for the vibrating glass. The channel is two mirrored halves, whose backs are capped with hydrogen and face each other across a gap.", "check_against_measurements": {"summary": "Barriers for holes were compared with 18 photoemission values from three groups, mostly of simple oxides on GaN. A change of insulator within one group's values was 0.63 eV off, against 1.03 eV for predicting no change, but among the metal oxides alone it was hardly better than predicting no change. Barriers for electrons failed the same check (1.6 eV off, no better than no change), and oxynitrides, the interface's own dipole and the other properties are unchecked.", "properties": {"barrier for holes": {"bar": "missed, with an error in a change of 0.63 eV, where 0.5 was allowed and predicting no change gives 1.03", "least_change_taken_as_resolved": "0.65 eV"}}, "failed": {"barrier for electrons": "an error in a change of 1.63 eV, against a bar of 0.50 and 1.60 for predicting no change"}}, "known_limit": "Against 12 measured cases on GaN and SiC, ten of this method's conduction edges were within about 0.8 eV, as often high as low. MgO's was about 3 eV too low, and that of an oxide of Al and Ti 1.5 eV too high. So a change in the barrier for electrons between insulators was no better than predicting none. Where our DFT code holds a lanthanide's 4f shell in the core, it uses pslibrary's PAW files with an added f projector. That projector was set by agreement with VASP, so a repeat in VASP isn't wholly independent.", "caveats": ["The learned potential treated Dy as Y. DFT has Dy with its 4f shell in the core, so the edges leave out any 4f levels.", "By our own rule, a cell is partly crystallised if its cations' strongest Bragg peak is over half a perfect crystal's. Glassy ones have 0.15 to 0.4 of it, and some lie between.", "The hybrid's gaps of these glasses can miss those of real films by about 2 eV either way. Silica's is 9.9 eV against a measured 8.9 (Afanas'ev and Stesmans, 2000), and MgO's barriers on GaN are 2.3 eV for holes and 0.1 for electrons, against a measured 1.2 and 2.8 (Supardan and colleagues, 2019)."], "quench_ps": 13.8, "partly_crystallised": false, "strongest_bragg_peak_of_the_cations": 0.417, "barriers_ev": {"electrons": 1.14, "holes": 1.046}, "r2scan_gap_at_one_k_point_ev": 2.249, "largest_force_left_ev_angstrom": 0.099, "structure_from_learned_potential": {"lattice_angstrom": [[9.567, 5.524, 0.0], [-9.567, 5.524, 0.0], [0.0, 0.0, 45.802]], "sites_fractional": [["Ga", 0.0025, 0.5069, 0.614], ["Ga", 0.1716, 0.8387, 0.6028], ["Ga", 0.993, 0.9969, 0.6145], ["Ga", 0.1683, 0.3346, 0.6135], ["Ga", 0.3346, 0.6624, 0.6125], ["Ga", 0.3294, 0.1713, 0.6117], ["Ga", 0.5114, 0.5073, 0.6123], ["Ga", 0.6645, 0.8427, 0.6132], ["Ga", 0.4911, 0.996, 0.6122], ["Ga", 0.6582, 0.3253, 0.6146], ["Ga", 0.8363, 0.6624, 0.6143], ["Ga", 0.8355, 0.1739, 0.6131], ["N", 0.1701, 0.6693, 0.598], ["N", 0.3337, 0.0079, 0.5961], ["N", 0.1583, 0.1638, 0.5987], ["N", 0.3375, 0.4976, 0.5984], ["N", 0.4963, 0.8323, 0.5981], ["N", 0.4998, 0.3352, 0.5983], ["N", 0.6772, 0.6788, 0.5993], ["N", 0.8328, 0.0053, 0.599], ["N", 0.6623, 0.1623, 0.5994], ["N", 0.8292, 0.4941, 0.5998], ["N", 0.9994, 0.8321, 0.599], ["N", 0.004, 0.3412, 0.5991], ["Ga", 0.167, 0.6643, 0.5549], ["Ga", 0.3359, 0.0033, 0.554], ["Ga", 0.1651, 0.1663, 0.5563], ["Ga", 0.3339, 0.4988, 0.5561], ["Ga", 0.4999, 0.8331, 0.5559], ["Ga", 0.5006, 0.334, 0.5561], ["Ga", 0.6681, 0.6687, 0.5564], ["Ga", 0.8331, 0.0008, 0.5564], ["Ga", 0.6666, 0.1665, 0.5565], ["Ga", 0.8323, 0.4986, 0.5568], ["Ga", 0.9972, 0.8333, 0.5553], ["Ga", 0.0008, 0.3341, 0.5565], ["N", 0.0, 0.5, 0.5419], ["N", 0.1667, 0.8333, 0.5419], ["N", 0.0, 0.0, 0.5419], ["N", 0.1667, 0.3333, 0.5419], ["N", 0.3333, 0.6667, 0.5419], ["N", 0.3333, 0.1667, 0.5419], ["N", 0.5, 0.5, 0.5419], ["N", 0.6667, 0.8333, 0.5419], ["N", 0.5, 0.0, 0.5419], ["N", 0.6667, 0.3333, 0.5419], ["N", 0.8333, 0.6667, 0.5419], ["N", 0.8333, 0.1667, 0.5419], ["Ga", 0.0, 0.5, 0.4992], ["Ga", 0.1667, 0.8333, 0.4992], ["Ga", 0.0, 0.0, 0.4992], ["Ga", 0.1667, 0.3333, 0.4992], ["Ga", 0.3333, 0.6667, 0.4992], ["Ga", 0.3333, 0.1667, 0.4992], ["Ga", 0.5, 0.5, 0.4992], ["Ga", 0.6667, 0.8333, 0.4992], ["Ga", 0.5, 0.0, 0.4992], ["Ga", 0.6667, 0.3333, 0.4992], ["Ga", 0.8333, 0.6667, 0.4992], ["Ga", 0.8333, 0.1667, 0.4992], ["N", 0.1667, 0.6667, 0.4852], ["N", 0.3333, 1.0, 0.4852], ["N", 0.1667, 0.1667, 0.4852], ["N", 0.3333, 0.5, 0.4852], ["N", 0.5, 0.8333, 0.4852], ["N", 0.5, 0.3333, 0.4852], ["N", 0.6667, 0.6667, 0.4852], ["N", 0.8333, 1.0, 0.4852], ["N", 0.6667, 0.1667, 0.4852], ["N", 0.8333, 0.5, 0.4852], ["N", 0.0, 0.8333, 0.4852], ["N", 1.0, 0.3333, 0.4852], ["Ga", 0.1667, 0.6667, 0.4425], ["Ga", 0.3333, 1.0, 0.4425], ["Ga", 0.1667, 0.1667, 0.4425], ["Ga", 0.3333, 0.5, 0.4425], ["Ga", 0.5, 0.8333, 0.4425], ["Ga", 0.5, 0.3333, 0.4425], ["Ga", 0.6667, 0.6667, 0.4425], ["Ga", 0.8333, 1.0, 0.4425], ["Ga", 0.6667, 0.1667, 0.4425], ["Ga", 0.8333, 0.5, 0.4425], ["Ga", 0.0, 0.8333, 0.4425], ["Ga", 1.0, 0.3333, 0.4425], ["N", 0.0, 0.5, 0.4285], ["N", 0.1667, 0.8333, 0.4285], ["N", 0.0, 0.0, 0.4285], ["N", 0.1667, 0.3333, 0.4285], ["N", 0.3333, 0.6667, 0.4285], ["N", 0.3333, 0.1667, 0.4285], ["N", 0.5, 0.5, 0.4285], ["N", 0.6667, 0.8333, 0.4285], ["N", 0.5, 0.0, 0.4285], ["N", 0.6667, 0.3333, 0.4285], ["N", 0.8333, 0.6667, 0.4285], ["N", 0.8333, 0.1667, 0.4285], ["Ga", 0.0, 0.5, 0.3858], ["Ga", 0.1667, 0.8333, 0.3858], ["Ga", 0.0, 0.0, 0.3858], ["Ga", 0.1667, 0.3333, 0.3858], ["Ga", 0.3333, 0.6667, 0.3858], ["Ga", 0.3333, 0.1667, 0.3858], ["Ga", 0.5, 0.5, 0.3858], ["Ga", 0.6667, 0.8333, 0.3858], ["Ga", 0.5, 0.0, 0.3858], ["Ga", 0.6667, 0.3333, 0.3858], ["Ga", 0.8333, 0.6667, 0.3858], ["Ga", 0.8333, 0.1667, 0.3858], ["N", 0.1667, 0.6667, 0.3718], ["N", 0.3333, 1.0, 0.3718], ["N", 0.1667, 0.1667, 0.3718], ["N", 0.3333, 0.5, 0.3718], ["N", 0.5, 0.8333, 0.3718], ["N", 0.5, 0.3333, 0.3718], ["N", 0.6667, 0.6667, 0.3718], ["N", 0.8333, 1.0, 0.3718], ["N", 0.6667, 0.1667, 0.3718], ["N", 0.8333, 0.5, 0.3718], ["N", 0.0, 0.8333, 0.3718], ["N", 1.0, 0.3333, 0.3718], ["H", 0.3333, 1.0, 0.3495], ["H", 0.1667, 0.1667, 0.3495], ["H", 0.3333, 0.5, 0.3495], ["H", 0.5, 0.8333, 0.3495], ["H", 0.6667, 0.6667, 0.3495], ["H", 0.6667, 0.1667, 0.3495], ["H", 0.8333, 0.5, 0.3495], ["H", 0.0, 0.8333, 0.3495], ["H", 1.0, 0.3333, 0.3495], ["Ga", 0.9978, 0.4922, 0.9999], ["Ga", 0.1644, 0.8297, 0.9985], ["Ga", 0.9996, 0.9971, 0.9992], ["Ga", 0.1663, 0.3339, 0.0003], ["Ga", 0.3308, 0.668, 0.999], ["Ga", 0.333, 0.1677, 0.9992], ["Ga", 0.502, 0.501, 0.0013], ["Ga", 0.6677, 0.831, 0.0025], ["Ga", 0.4995, 0.0001, 0.0018], ["Ga", 0.6737, 0.329, 0.9993], ["Ga", 0.8337, 0.664, 0.9988], ["Ga", 0.8288, 0.1555, 0.9992], ["N", 0.163, 0.6639, 0.0135], ["N", 0.3289, 0.9984, 0.0133], ["N", 0.1668, 0.1658, 0.0135], ["N", 0.3349, 0.5019, 0.0137], ["N", 0.4986, 0.8312, 0.0142], ["N", 0.5037, 0.3323, 0.0126], ["N", 0.669, 0.6638, 0.0147], ["N", 0.8355, 0.9957, 0.0148], ["N", 0.6677, 0.1638, 0.0149], ["N", 0.834, 0.4992, 0.0134], ["N", 0.9994, 0.83, 0.0131], ["N", 0.996, 0.3254, 0.0139], ["Ga", 0.1662, 0.6665, 0.0562], ["Ga", 0.3321, 0.9996, 0.0563], ["Ga", 0.1666, 0.1664, 0.0563], ["Ga", 0.3334, 0.5006, 0.0565], ["Ga", 0.4994, 0.8326, 0.0568], ["Ga", 0.5008, 0.3328, 0.0561], ["Ga", 0.6676, 0.6662, 0.0571], ["Ga", 0.8344, 0.0003, 0.0569], ["Ga", 0.6675, 0.1667, 0.0569], ["Ga", 0.8335, 0.5002, 0.0563], ["Ga", 0.0, 0.8329, 0.0561], ["Ga", 0.9992, 0.332, 0.0564], ["N", 0.0, 0.5, 0.0707], ["N", 0.1667, 0.8333, 0.0707], ["N", 0.0, 0.0, 0.0707], ["N", 0.1667, 0.3333, 0.0707], ["N", 0.3333, 0.6667, 0.0707], ["N", 0.3333, 0.1667, 0.0707], ["N", 0.5, 0.5, 0.0707], ["N", 0.6667, 0.8333, 0.0707], ["N", 0.5, 0.0, 0.0707], ["N", 0.6667, 0.3333, 0.0707], ["N", 0.8333, 0.6667, 0.0707], ["N", 0.8333, 0.1667, 0.0707], ["Ga", 0.0, 0.5, 0.1134], ["Ga", 0.1667, 0.8333, 0.1134], ["Ga", 0.0, 0.0, 0.1134], ["Ga", 0.1667, 0.3333, 0.1134], ["Ga", 0.3333, 0.6667, 0.1134], ["Ga", 0.3333, 0.1667, 0.1134], ["Ga", 0.5, 0.5, 0.1134], ["Ga", 0.6667, 0.8333, 0.1134], ["Ga", 0.5, 0.0, 0.1134], ["Ga", 0.6667, 0.3333, 0.1134], ["Ga", 0.8333, 0.6667, 0.1134], ["Ga", 0.8333, 0.1667, 0.1134], ["N", 0.1667, 0.6667, 0.1274], ["N", 0.3333, 1.0, 0.1274], ["N", 0.1667, 0.1667, 0.1274], ["N", 0.3333, 0.5, 0.1274], ["N", 0.5, 0.8333, 0.1274], ["N", 0.5, 0.3333, 0.1274], ["N", 0.6667, 0.6667, 0.1274], ["N", 0.8333, 1.0, 0.1274], ["N", 0.6667, 0.1667, 0.1274], ["N", 0.8333, 0.5, 0.1274], ["N", 0.0, 0.8333, 0.1274], ["N", 1.0, 0.3333, 0.1274], ["Ga", 0.1667, 0.6667, 0.1701], ["Ga", 0.3333, 1.0, 0.1701], ["Ga", 0.1667, 0.1667, 0.1701], ["Ga", 0.3333, 0.5, 0.1701], ["Ga", 0.5, 0.8333, 0.1701], ["Ga", 0.5, 0.3333, 0.1701], ["Ga", 0.6667, 0.6667, 0.1701], ["Ga", 0.8333, 1.0, 0.1701], ["Ga", 0.6667, 0.1667, 0.1701], ["Ga", 0.8333, 0.5, 0.1701], ["Ga", 0.0, 0.8333, 0.1701], ["Ga", 1.0, 0.3333, 0.1701], ["N", 0.0, 0.5, 0.1841], ["N", 0.1667, 0.8333, 0.1841], ["N", 0.0, 0.0, 0.1841], ["N", 0.1667, 0.3333, 0.1841], ["N", 0.3333, 0.6667, 0.1841], ["N", 0.3333, 0.1667, 0.1841], ["N", 0.5, 0.5, 0.1841], ["N", 0.6667, 0.8333, 0.1841], ["N", 0.5, 0.0, 0.1841], ["N", 0.6667, 0.3333, 0.1841], ["N", 0.8333, 0.6667, 0.1841], ["N", 0.8333, 0.1667, 0.1841], ["Ga", 0.0, 0.5, 0.2268], ["Ga", 0.1667, 0.8333, 0.2268], ["Ga", 0.0, 0.0, 0.2268], ["Ga", 0.1667, 0.3333, 0.2268], ["Ga", 0.3333, 0.6667, 0.2268], ["Ga", 0.3333, 0.1667, 0.2268], ["Ga", 0.5, 0.5, 0.2268], ["Ga", 0.6667, 0.8333, 0.2268], ["Ga", 0.5, 0.0, 0.2268], ["Ga", 0.6667, 0.3333, 0.2268], ["Ga", 0.8333, 0.6667, 0.2268], ["Ga", 0.8333, 0.1667, 0.2268], ["N", 0.1667, 0.6667, 0.2408], ["N", 0.3333, 1.0, 0.2408], ["N", 0.1667, 0.1667, 0.2408], ["N", 0.3333, 0.5, 0.2408], ["N", 0.5, 0.8333, 0.2408], ["N", 0.5, 0.3333, 0.2408], ["N", 0.6667, 0.6667, 0.2408], ["N", 0.8333, 1.0, 0.2408], ["N", 0.6667, 0.1667, 0.2408], ["N", 0.8333, 0.5, 0.2408], ["N", 0.0, 0.8333, 0.2408], ["N", 1.0, 0.3333, 0.2408], ["H", 0.3333, 1.0, 0.2631], ["H", 0.1667, 0.1667, 0.2631], ["H", 0.3333, 0.5, 0.2631], ["H", 0.5, 0.8333, 0.2631], ["H", 0.6667, 0.6667, 0.2631], ["H", 0.6667, 0.1667, 0.2631], ["H", 0.8333, 0.5, 0.2631], ["H", 0.0, 0.8333, 0.2631], ["H", 1.0, 0.3333, 0.2631], ["O", 0.32, 0.8635, 0.849], ["O", 0.0328, 0.7274, 0.8369], ["Zr", 0.1715, 0.9201, 0.8635], ["O", 0.9386, 0.4549, 0.899], ["Dy", 0.5437, 0.3472, 0.9364], ["O", 0.6931, 0.322, 0.9589], ["Dy", 0.9797, 0.0962, 0.7525], ["Dy", 0.8449, 0.0421, 0.8754], ["Zr", 0.8278, 0.241, 0.8128], ["O", 0.5609, 0.5383, 0.6512], ["O", 0.2222, 0.5532, 0.9012], ["Dy", 0.745, 0.7467, 0.6743], ["O", 0.1377, 0.5456, 0.8434], ["O", 0.8538, 0.2043, 0.6528], ["O", 0.9764, 0.6982, 0.7187], ["Dy", 0.936, 0.526, 0.7496], ["Dy", 0.2168, 0.7372, 0.8094], ["O", 0.9622, 0.9628, 0.6541], ["O", 0.8224, 0.415, 0.8331], ["Dy", 0.4358, 0.3283, 0.8695], ["O", 0.1771, 0.9068, 0.7919], ["Dy", 0.3927, 0.7334, 0.7498], ["O", 0.005, 0.2038, 0.9022], ["O", 0.9879, 0.467, 0.9602], ["O", 0.0126, 0.9939, 0.959], ["O", 0.4761, 0.2276, 0.7803], ["Dy", 0.3784, 0.727, 0.8745], ["O", 0.7977, 0.8863, 0.7109], ["O", 0.5492, 0.2675, 0.7184], ["O", 0.2715, 0.3121, 0.8342], ["Dy", 0.9441, 0.8169, 0.8056], ["O", 0.5186, 0.5149, 0.9596], ["O", 0.0308, 0.5458, 0.6535], ["O", 0.7123, 0.1016, 0.8991], ["Dy", 0.139, 0.131, 0.6808], ["O", 0.5287, 0.5097, 0.7734], ["O", 0.0678, 0.7367, 0.8932], ["O", 0.3015, 0.34, 0.9026], ["O", 0.4177, 0.9054, 0.9042], ["Dy", 0.2635, 0.1296, 0.807], ["O", 0.8616, 0.6558, 0.6549], ["O", 0.5282, 0.7158, 0.9118], ["O", 0.3426, 0.1838, 0.9578], ["O", 0.2549, 0.7666, 0.7065], ["O", 0.6403, 0.0983, 0.8239], ["Dy", 0.6461, 0.6828, 0.8653], ["Dy", 0.3433, 0.5191, 0.9343], ["O", 0.3598, 0.1142, 0.85], ["Dy", 0.528, 0.0612, 0.868], ["O", 0.9851, 0.184, 0.7074], ["Dy", 0.4425, 0.1209, 0.6802], ["Dy", 0.0137, 0.37, 0.6785], ["O", 0.6172, 0.5206, 0.9025], ["O", 0.0705, 0.9894, 0.839], ["O", 0.31, 0.6663, 0.959], ["Dy", 0.1795, 0.8703, 0.7433], ["Dy", 0.3844, 0.4911, 0.6777], ["O", 0.1578, 0.8253, 0.9564], ["Dy", 0.4116, 0.5131, 0.8128], ["Dy", 0.9933, 0.8362, 0.9286], ["O", 0.5836, 0.0327, 0.7046], ["Dy", 0.7284, 0.4462, 0.6874], ["O", 0.1819, 0.3465, 0.9604], ["Dy", 0.1516, 0.3661, 0.8689], ["Dy", 0.6343, 0.893, 0.8067], ["O", 0.5811, 0.4806, 0.8363], ["Dy", 0.4386, 0.814, 0.6805], ["Dy", 0.6022, 0.9375, 0.9346], ["O", 0.4439, 0.657, 0.7098], ["O", 0.1705, 0.0109, 0.9039], ["Zr", 0.9743, 0.5492, 0.8611], ["O", 0.6649, 0.8161, 0.9625], ["O", 0.2092, 0.9912, 0.7014], ["O", 0.6522, 0.8663, 0.6541], ["O", 0.7806, 0.3243, 0.7748], ["O", 0.9485, 0.8967, 0.7619], ["O", 0.6641, 0.5791, 0.7085], ["Dy", 0.6657, 0.4278, 0.7988], ["O", 0.7989, 0.1145, 0.96], ["O", 0.2, 0.2047, 0.7676], ["Dy", 0.1199, 0.6262, 0.9314], ["O", 0.6229, 0.2911, 0.654], ["O", 0.1511, 0.6499, 0.7645], ["O", 0.3092, 0.1604, 0.6509], ["O", 0.8788, 0.4028, 0.7093], ["Dy", 0.3422, 0.0081, 0.9333], ["Dy", 0.7733, 0.0446, 0.6876], ["O", 0.8287, 0.6718, 0.9571], ["O", 0.3027, 0.3119, 0.7053], ["O", 0.8298, 0.6133, 0.7771], ["O", 0.4187, 0.9561, 0.6495], ["O", 0.4904, 0.0018, 0.9621], ["O", 0.6128, 0.8221, 0.7622], ["O", 0.4028, 0.9332, 0.7572], ["O", 0.8142, 0.8283, 0.9014], ["O", 0.3355, 0.6375, 0.6516], ["O", 0.3991, 0.7051, 0.8017], ["Dy", 0.584, 0.1379, 0.7501], ["O", 0.744, 0.7866, 0.8227], ["Dy", 0.411, 0.3282, 0.7447], ["Dy", 0.7273, 0.7203, 0.7467], ["Dy", 0.0839, 0.7489, 0.6792], ["O", 0.6089, 0.8758, 0.8587], ["O", 0.498, 0.2014, 0.9011], ["O", 0.9449, 0.2208, 0.8442], ["Zr", 0.6728, 0.6831, 0.934], ["Dy", 0.1425, 0.1767, 0.9324], ["Dy", 0.8477, 0.2859, 0.9316], ["O", 0.8337, 0.0999, 0.7848], ["O", 0.1725, 0.3335, 0.6542], ["O", 0.4204, 0.568, 0.8585]]}, "structure_after_r2scan": {"lattice_angstrom": [[9.567, 5.524, 0.0], [-9.567, 5.524, 0.0], [0.0, 0.0, 45.802]], "sites_fractional": [["Ga", 0.0011, 0.5069, 0.6145], ["Ga", 0.1718, 0.8386, 0.6035], ["Ga", 0.9918, 0.9953, 0.6147], ["Ga", 0.1661, 0.3334, 0.6137], ["Ga", 0.3328, 0.6618, 0.6128], ["Ga", 0.3284, 0.1711, 0.612], ["Ga", 0.5087, 0.5056, 0.6127], ["Ga", 0.6633, 0.8427, 0.6135], ["Ga", 0.4901, 0.9957, 0.6125], ["Ga", 0.6572, 0.3249, 0.6148], ["Ga", 0.8357, 0.6618, 0.6146], ["Ga", 0.8342, 0.1728, 0.6136], ["N", 0.1687, 0.6685, 0.5982], ["N", 0.3332, 0.0081, 0.5963], ["N", 0.1573, 0.1633, 0.5989], ["N", 0.3358, 0.4969, 0.5987], ["N", 0.495, 0.8318, 0.5983], ["N", 0.4992, 0.335, 0.5985], ["N", 0.6754, 0.6776, 0.5999], ["N", 0.8318, 0.0046, 0.5992], ["N", 0.6617, 0.162, 0.5996], ["N", 0.8281, 0.4938, 0.6], ["N", 0.9988, 0.831, 0.5991], ["N", 0.0024, 0.3407, 0.5995], ["Ga", 0.1669, 0.6643, 0.5551], ["Ga", 0.3357, 0.0034, 0.5542], ["Ga", 0.1649, 0.1664, 0.5565], ["Ga", 0.3337, 0.4987, 0.5563], ["Ga", 0.4997, 0.8331, 0.556], ["Ga", 0.5005, 0.334, 0.5562], ["Ga", 0.6681, 0.6688, 0.5568], ["Ga", 0.833, 0.0009, 0.5566], ["Ga", 0.6664, 0.1664, 0.5567], ["Ga", 0.8321, 0.4985, 0.5569], ["Ga", 0.9972, 0.8332, 0.5555], ["Ga", 0.0006, 0.3342, 0.5567], ["N", 0.0, 0.5, 0.5419], ["N", 0.1667, 0.8333, 0.5419], ["N", 0.0, 0.0, 0.5419], ["N", 0.1667, 0.3333, 0.5419], ["N", 0.3333, 0.6667, 0.5419], ["N", 0.3333, 0.1667, 0.5419], ["N", 0.5, 0.5, 0.5419], ["N", 0.6667, 0.8333, 0.5419], ["N", 0.5, 0.0, 0.5419], ["N", 0.6667, 0.3333, 0.5419], ["N", 0.8333, 0.6667, 0.5419], ["N", 0.8333, 0.1667, 0.5419], ["Ga", 0.0, 0.5, 0.4992], ["Ga", 0.1667, 0.8333, 0.4992], ["Ga", 0.0, 0.0, 0.4992], ["Ga", 0.1667, 0.3333, 0.4992], ["Ga", 0.3333, 0.6667, 0.4992], ["Ga", 0.3333, 0.1667, 0.4992], ["Ga", 0.5, 0.5, 0.4992], ["Ga", 0.6667, 0.8333, 0.4992], ["Ga", 0.5, 0.0, 0.4992], ["Ga", 0.6667, 0.3333, 0.4992], ["Ga", 0.8333, 0.6667, 0.4992], ["Ga", 0.8333, 0.1667, 0.4992], ["N", 0.1667, 0.6667, 0.4852], ["N", 0.3333, 1.0, 0.4852], ["N", 0.1667, 0.1667, 0.4852], ["N", 0.3333, 0.5, 0.4852], ["N", 0.5, 0.8333, 0.4852], ["N", 0.5, 0.3333, 0.4852], ["N", 0.6667, 0.6667, 0.4852], ["N", 0.8333, 1.0, 0.4852], ["N", 0.6667, 0.1667, 0.4852], ["N", 0.8333, 0.5, 0.4852], ["N", 0.0, 0.8333, 0.4852], ["N", 1.0, 0.3333, 0.4852], ["Ga", 0.1667, 0.6667, 0.4425], ["Ga", 0.3333, 1.0, 0.4425], ["Ga", 0.1667, 0.1667, 0.4425], ["Ga", 0.3333, 0.5, 0.4425], ["Ga", 0.5, 0.8333, 0.4425], ["Ga", 0.5, 0.3333, 0.4425], ["Ga", 0.6667, 0.6667, 0.4425], ["Ga", 0.8333, 1.0, 0.4425], ["Ga", 0.6667, 0.1667, 0.4425], ["Ga", 0.8333, 0.5, 0.4425], ["Ga", 0.0, 0.8333, 0.4425], ["Ga", 1.0, 0.3333, 0.4425], ["N", 0.0, 0.5, 0.4285], ["N", 0.1667, 0.8333, 0.4285], ["N", 0.0, 0.0, 0.4285], ["N", 0.1667, 0.3333, 0.4285], ["N", 0.3333, 0.6667, 0.4285], ["N", 0.3333, 0.1667, 0.4285], ["N", 0.5, 0.5, 0.4285], ["N", 0.6667, 0.8333, 0.4285], ["N", 0.5, 0.0, 0.4285], ["N", 0.6667, 0.3333, 0.4285], ["N", 0.8333, 0.6667, 0.4285], ["N", 0.8333, 0.1667, 0.4285], ["Ga", 0.0, 0.5, 0.3858], ["Ga", 0.1667, 0.8333, 0.3858], ["Ga", 0.0, 0.0, 0.3858], ["Ga", 0.1667, 0.3333, 0.3858], ["Ga", 0.3333, 0.6667, 0.3858], ["Ga", 0.3333, 0.1667, 0.3858], ["Ga", 0.5, 0.5, 0.3858], ["Ga", 0.6667, 0.8333, 0.3858], ["Ga", 0.5, 0.0, 0.3858], ["Ga", 0.6667, 0.3333, 0.3858], ["Ga", 0.8333, 0.6667, 0.3858], ["Ga", 0.8333, 0.1667, 0.3858], ["N", 0.1667, 0.6667, 0.3718], ["N", 0.3333, 1.0, 0.3718], ["N", 0.1667, 0.1667, 0.3718], ["N", 0.3333, 0.5, 0.3718], ["N", 0.5, 0.8333, 0.3718], ["N", 0.5, 0.3333, 0.3718], ["N", 0.6667, 0.6667, 0.3718], ["N", 0.8333, 1.0, 0.3718], ["N", 0.6667, 0.1667, 0.3718], ["N", 0.8333, 0.5, 0.3718], ["N", 0.0, 0.8333, 0.3718], ["N", 1.0, 0.3333, 0.3718], ["H", 0.3333, 1.0, 0.3495], ["H", 0.1667, 0.1667, 0.3495], ["H", 0.3333, 0.5, 0.3495], ["H", 0.5, 0.8333, 0.3495], ["H", 0.6667, 0.6667, 0.3495], ["H", 0.6667, 0.1667, 0.3495], ["H", 0.8333, 0.5, 0.3495], ["H", 0.0, 0.8333, 0.3495], ["H", 1.0, 0.3333, 0.3495], ["Ga", 0.9989, 0.4945, 0.9997], ["Ga", 0.1652, 0.8319, 0.9984], ["Ga", 0.001, 0.9994, 0.9992], ["Ga", 0.1675, 0.3359, 0.0002], ["Ga", 0.3315, 0.6699, 0.999], ["Ga", 0.3344, 0.1705, 0.9991], ["Ga", 0.5031, 0.5036, 0.0012], ["Ga", 0.6682, 0.8331, 0.0024], ["Ga", 0.5005, 0.0019, 0.0017], ["Ga", 0.6751, 0.331, 0.9993], ["Ga", 0.8344, 0.6665, 0.9987], ["Ga", 0.8299, 0.158, 0.9989], ["N", 0.1639, 0.6661, 0.0135], ["N", 0.3299, 0.0006, 0.0132], ["N", 0.1681, 0.168, 0.0135], ["N", 0.336, 0.5039, 0.0138], ["N", 0.4993, 0.8331, 0.0143], ["N", 0.5053, 0.3348, 0.0126], ["N", 0.6702, 0.6663, 0.0146], ["N", 0.8364, 0.9979, 0.0146], ["N", 0.6688, 0.1657, 0.0148], ["N", 0.8353, 0.5016, 0.0133], ["N", 0.0003, 0.832, 0.0131], ["N", 0.9972, 0.3277, 0.0138], ["Ga", 0.1661, 0.6668, 0.0562], ["Ga", 0.3321, 0.9999, 0.0562], ["Ga", 0.1667, 0.1667, 0.0562], ["Ga", 0.3335, 0.5009, 0.0565], ["Ga", 0.4993, 0.8329, 0.0568], ["Ga", 0.501, 0.3332, 0.0561], ["Ga", 0.6678, 0.6666, 0.057], ["Ga", 0.8345, 0.0006, 0.0568], ["Ga", 0.6676, 0.1669, 0.0568], ["Ga", 0.8337, 0.5006, 0.0561], ["Ga", 1.0, 0.8331, 0.056], ["Ga", 0.9992, 0.3322, 0.0563], ["N", 0.0, 0.5, 0.0707], ["N", 0.1667, 0.8333, 0.0707], ["N", 0.0, 0.0, 0.0707], ["N", 0.1667, 0.3333, 0.0707], ["N", 0.3333, 0.6667, 0.0707], ["N", 0.3333, 0.1667, 0.0707], ["N", 0.5, 0.5, 0.0707], ["N", 0.6667, 0.8333, 0.0707], ["N", 0.5, 0.0, 0.0707], ["N", 0.6667, 0.3333, 0.0707], ["N", 0.8333, 0.6667, 0.0707], ["N", 0.8333, 0.1667, 0.0707], ["Ga", 0.0, 0.5, 0.1134], ["Ga", 0.1667, 0.8333, 0.1134], ["Ga", 0.0, 0.0, 0.1134], ["Ga", 0.1667, 0.3333, 0.1134], ["Ga", 0.3333, 0.6667, 0.1134], ["Ga", 0.3333, 0.1667, 0.1134], ["Ga", 0.5, 0.5, 0.1134], ["Ga", 0.6667, 0.8333, 0.1134], ["Ga", 0.5, 0.0, 0.1134], ["Ga", 0.6667, 0.3333, 0.1134], ["Ga", 0.8333, 0.6667, 0.1134], ["Ga", 0.8333, 0.1667, 0.1134], ["N", 0.1667, 0.6667, 0.1274], ["N", 0.3333, 1.0, 0.1274], ["N", 0.1667, 0.1667, 0.1274], ["N", 0.3333, 0.5, 0.1274], ["N", 0.5, 0.8333, 0.1274], ["N", 0.5, 0.3333, 0.1274], ["N", 0.6667, 0.6667, 0.1274], ["N", 0.8333, 1.0, 0.1274], ["N", 0.6667, 0.1667, 0.1274], ["N", 0.8333, 0.5, 0.1274], ["N", 0.0, 0.8333, 0.1274], ["N", 1.0, 0.3333, 0.1274], ["Ga", 0.1667, 0.6667, 0.1701], ["Ga", 0.3333, 1.0, 0.1701], ["Ga", 0.1667, 0.1667, 0.1701], ["Ga", 0.3333, 0.5, 0.1701], ["Ga", 0.5, 0.8333, 0.1701], ["Ga", 0.5, 0.3333, 0.1701], ["Ga", 0.6667, 0.6667, 0.1701], ["Ga", 0.8333, 1.0, 0.1701], ["Ga", 0.6667, 0.1667, 0.1701], ["Ga", 0.8333, 0.5, 0.1701], ["Ga", 0.0, 0.8333, 0.1701], ["Ga", 1.0, 0.3333, 0.1701], ["N", 0.0, 0.5, 0.1841], ["N", 0.1667, 0.8333, 0.1841], ["N", 0.0, 0.0, 0.1841], ["N", 0.1667, 0.3333, 0.1841], ["N", 0.3333, 0.6667, 0.1841], ["N", 0.3333, 0.1667, 0.1841], ["N", 0.5, 0.5, 0.1841], ["N", 0.6667, 0.8333, 0.1841], ["N", 0.5, 0.0, 0.1841], ["N", 0.6667, 0.3333, 0.1841], ["N", 0.8333, 0.6667, 0.1841], ["N", 0.8333, 0.1667, 0.1841], ["Ga", 0.0, 0.5, 0.2268], ["Ga", 0.1667, 0.8333, 0.2268], ["Ga", 0.0, 0.0, 0.2268], ["Ga", 0.1667, 0.3333, 0.2268], ["Ga", 0.3333, 0.6667, 0.2268], ["Ga", 0.3333, 0.1667, 0.2268], ["Ga", 0.5, 0.5, 0.2268], ["Ga", 0.6667, 0.8333, 0.2268], ["Ga", 0.5, 0.0, 0.2268], ["Ga", 0.6667, 0.3333, 0.2268], ["Ga", 0.8333, 0.6667, 0.2268], ["Ga", 0.8333, 0.1667, 0.2268], ["N", 0.1667, 0.6667, 0.2408], ["N", 0.3333, 1.0, 0.2408], ["N", 0.1667, 0.1667, 0.2408], ["N", 0.3333, 0.5, 0.2408], ["N", 0.5, 0.8333, 0.2408], ["N", 0.5, 0.3333, 0.2408], ["N", 0.6667, 0.6667, 0.2408], ["N", 0.8333, 1.0, 0.2408], ["N", 0.6667, 0.1667, 0.2408], ["N", 0.8333, 0.5, 0.2408], ["N", 0.0, 0.8333, 0.2408], ["N", 1.0, 0.3333, 0.2408], ["H", 0.3333, 1.0, 0.2631], ["H", 0.1667, 0.1667, 0.2631], ["H", 0.3333, 0.5, 0.2631], ["H", 0.5, 0.8333, 0.2631], ["H", 0.6667, 0.6667, 0.2631], ["H", 0.6667, 0.1667, 0.2631], ["H", 0.8333, 0.5, 0.2631], ["H", 0.0, 0.8333, 0.2631], ["H", 1.0, 0.3333, 0.2631], ["O", 0.3267, 0.8768, 0.8492], ["O", 0.0402, 0.7422, 0.8365], ["Zr", 0.1775, 0.9333, 0.8633], ["O", 0.9416, 0.4664, 0.8987], ["Dy", 0.5467, 0.3526, 0.9366], ["O", 0.6955, 0.3256, 0.9589], ["Dy", 0.0032, 0.1266, 0.7543], ["Dy", 0.8482, 0.0524, 0.8744], ["Zr", 0.8317, 0.2545, 0.813], ["O", 0.5496, 0.5325, 0.6521], ["O", 0.2241, 0.5583, 0.9014], ["Dy", 0.7293, 0.733, 0.6742], ["O", 0.1468, 0.5615, 0.8438], ["O", 0.851, 0.1999, 0.6534], ["O", 0.9764, 0.7058, 0.7194], ["Dy", 0.9422, 0.5378, 0.7501], ["Dy", 0.2242, 0.7519, 0.8095], ["O", 0.9625, 0.9606, 0.6542], ["O", 0.8278, 0.4293, 0.8331], ["Dy", 0.4414, 0.3396, 0.8696], ["O", 0.1866, 0.9235, 0.7919], ["Dy", 0.4021, 0.7483, 0.7503], ["O", 0.0058, 0.2122, 0.9022], ["O", 0.9907, 0.4713, 0.96], ["O", 0.0162, 0.9987, 0.9591], ["O", 0.4871, 0.2453, 0.7796], ["Dy", 0.3785, 0.7339, 0.8743], ["O", 0.7899, 0.8755, 0.7095], ["O", 0.5522, 0.2705, 0.7179], ["O", 0.2777, 0.3201, 0.8351], ["Dy", 0.9539, 0.8362, 0.8056], ["O", 0.5205, 0.5199, 0.9598], ["O", 0.0243, 0.5439, 0.6541], ["O", 0.716, 0.1094, 0.8988], ["Dy", 0.1361, 0.1298, 0.6809], ["O", 0.5443, 0.5298, 0.7741], ["O", 0.0745, 0.7469, 0.893], ["O", 0.3021, 0.3461, 0.9022], ["O", 0.4219, 0.9124, 0.9044], ["Dy", 0.2793, 0.1458, 0.8065], ["O", 0.855, 0.6521, 0.6554], ["O", 0.5292, 0.7213, 0.9115], ["O", 0.3464, 0.1893, 0.9579], ["O", 0.2535, 0.772, 0.7065], ["O", 0.6465, 0.1073, 0.8241], ["Dy", 0.6475, 0.6935, 0.8654], ["Dy", 0.3453, 0.5232, 0.9341], ["O", 0.3673, 0.1265, 0.85], ["Dy", 0.5309, 0.0681, 0.8681], ["O", 0.9833, 0.1825, 0.7081], ["Dy", 0.4405, 0.1215, 0.6804], ["Dy", 0.0072, 0.3669, 0.6788], ["O", 0.616, 0.5258, 0.9026], ["O", 0.0789, 0.0049, 0.8392], ["O", 0.3096, 0.6685, 0.9592], ["Dy", 0.1831, 0.8783, 0.7432], ["Dy", 0.373, 0.487, 0.6779], ["O", 0.1587, 0.8294, 0.9565], ["Dy", 0.4122, 0.5182, 0.8123], ["Dy", 0.9945, 0.8408, 0.9282], ["O", 0.5828, 0.0312, 0.7051], ["Dy", 0.73, 0.4454, 0.6878], ["O", 0.1864, 0.3498, 0.9605], ["Dy", 0.1564, 0.3754, 0.8688], ["Dy", 0.6402, 0.9045, 0.8071], ["O", 0.5847, 0.4941, 0.8361], ["Dy", 0.4355, 0.8137, 0.6807], ["Dy", 0.6067, 0.9449, 0.934], ["O", 0.439, 0.6547, 0.7102], ["O", 0.1725, 0.018, 0.9041], ["Zr", 0.981, 0.5628, 0.8609], ["O", 0.6632, 0.8201, 0.9625], ["O", 0.2077, 0.9918, 0.7007], ["O", 0.6484, 0.8639, 0.6542], ["O", 0.7849, 0.3383, 0.7752], ["O", 0.9635, 0.9215, 0.7616], ["O", 0.6585, 0.5712, 0.7107], ["Dy", 0.6749, 0.4461, 0.7988], ["O", 0.8014, 0.1209, 0.9597], ["O", 0.2226, 0.243, 0.7698], ["Dy", 0.1225, 0.6322, 0.9313], ["O", 0.6225, 0.291, 0.6543], ["O", 0.1574, 0.6636, 0.7646], ["O", 0.3096, 0.1645, 0.6513], ["O", 0.8806, 0.4058, 0.7106], ["Dy", 0.3439, 0.0129, 0.9333], ["Dy", 0.7713, 0.0386, 0.6884], ["O", 0.8295, 0.6768, 0.9571], ["O", 0.2989, 0.3092, 0.7062], ["O", 0.8431, 0.6327, 0.7776], ["O", 0.4156, 0.9563, 0.6496], ["O", 0.4916, 0.0035, 0.962], ["O", 0.6217, 0.8359, 0.7623], ["O", 0.4075, 0.9457, 0.7574], ["O", 0.8153, 0.8354, 0.9017], ["O", 0.3298, 0.6368, 0.652], ["O", 0.4066, 0.717, 0.8017], ["Dy", 0.5913, 0.1491, 0.7501], ["O", 0.7572, 0.8094, 0.8243], ["Dy", 0.4316, 0.3531, 0.7436], ["Dy", 0.7366, 0.7326, 0.7469], ["Dy", 0.0813, 0.7545, 0.6797], ["O", 0.6077, 0.8831, 0.8592], ["O", 0.4988, 0.2057, 0.9016], ["O", 0.9481, 0.235, 0.8447], ["Zr", 0.6738, 0.6889, 0.9338], ["Dy", 0.1427, 0.1811, 0.9317], ["Dy", 0.8506, 0.2925, 0.9307], ["O", 0.8474, 0.1188, 0.7851], ["O", 0.1671, 0.3309, 0.6545], ["O", 0.4218, 0.5753, 0.8581]]}, "definitions": "The barrier for holes is the channel's valence edge less the insulator's, and that for electrons is the insulator's conduction edge less the channel's. By our own rule, the glass's valence edge passes over one filled level for every 20 anions, which in oxides usually puts it 0.2 to 0.7 eV under the highest, and with nitrogen can put it further. Its conduction edge passes over up to as many empty levels that are spread over fewer than ten atoms.", "run_times": ["r²SCAN and HSE06 on the channel's crystal in our DFT code (4 atoms): 11 s on 16 vCPUs (Intel Xeon).", "melt, quench and vibrations of the glass with PET-MAD, 6 runs (97 atoms): 783 to 2,592 s each on 4 vCPUs (AMD EPYC, Intel Xeon).", "r²SCAN relaxation of the glass in our DFT code, 6 runs (97 atoms): 137 to 662 s each on 16 vCPUs (AMD EPYC, Intel Xeon).", "levels of the glass in our DFT code, once with HSE06 and twice with dielectric-dependent PBE0, 6 runs (97 atoms): 318 to 1,573 s each on 16 vCPUs (Intel Xeon).", "melt and quench of the insulator on the channel with PET-MAD, 10 runs (279 atoms): 537 to 4,235 s each on 16 vCPUs (AMD EPYC, Intel Xeon).", "r²SCAN relaxation of the stack in our DFT code, 10 runs (369 atoms): 429 to 1,408 s each on 16 vCPUs (Intel Xeon)."]}